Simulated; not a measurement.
{"material": "monolayer WSSe (Se side down) on Re(0001)", "family": "contacts to monolayer semiconductors", "design": {"channel": "Se-down-WSSe", "contact": "Re", "face": null}, "system": "monolayer WSSe (Se side down) on Re(0001)", "channel": "WSSe (Se side down)", "contact": "Re", "contact_structure": "hcp", "contact_face": "(0001)", "method": "One unstrained sheet on a slab of the contact, relaxed in r²SCAN+rVV10 by our DFT code, with 0.1 eV of Gaussian smearing, from a structure that the learned potential PET-MAD had chosen and relaxed. The free sheet's HSE06 band edges, with spin–orbit shifts from r²SCAN in VASP, are placed by the electrostatic potential at the sheet's innermost atoms. The values are the cells' weighted mean.", "check_against_measurements": {"summary": "Against published spectra of 18 monolayers on clean conductors (such as those of Bruix et al.), hole barriers were 0.20 eV off (root mean square, and 0.64 at worst), and the change from one channel to another 0.13 eV off, while three monolayer transistors' electron barriers (Xing et al. and Liu et al.) were 0.16 to 0.63 eV under the calculated ones. The change from one contact to another is much less sure: in those spectra it was 0.23 eV off, no better than predicting no change (0.20), and in devices, mostly of thicker flakes that were calculated as one sheet, it was 0.34 eV off against 0.42, a gain that rests on one laboratory's series, with only 5 of 14 large calculated changes measured at half their size or more. One more measured contact gave no result, as its relaxation didn't settle. A later comparison, with one spectrum each of MoSSe, WSSe, PtTe₂, phosphorene, arsenene and PbI₂ (such as that of Sakano et al.), was worse: their hole barriers were 0.38 eV off (0.73 for phosphorene), and a change of channel 0.41 eV, against 0.73 for predicting none. Beyond those, only the dichalcogenides of Mo and W, PtSe₂, InSe and GaSe were compared. The other properties, the metallic compounds and most of the other contacts weren't.", "properties": {"electron barrier": {"bar": "missed, with an error of 0.23 eV in a change of contact in spectra, against 0.20 for predicting no change, though it met the bar in devices and, over all the spectra, for a change of channel", "least_change_taken_as_resolved": "0.45 eV"}, "hole barrier": {"bar": "missed, with an error of 0.23 eV in a change of contact in spectra, against 0.20 for predicting no change, though it met the bar in devices and, over all the spectra, for a change of channel", "least_change_taken_as_resolved": "0.45 eV"}}, "failed": {"a barrier's change between two contacts, against spectra": "an error in a change of 0.23 eV, against a bar of 0.40 and 0.20 for predicting no change, though it beat that against devices"}}, "limits": "This is an ideal, clean and static contact to an undoped sheet, unlike a metal that is evaporated straight onto one. The free sheet's edges are moved rigidly, which leaves out the contact's screening of the gap and the mixing of their states. Barriers read from transistors can be far lower. Only pure Fe, Co and Ni have spin, and no charge density wave is looked for, though a contact's free top layer can relax into one. The sheet can shift one thin slab's work function by up to about 0.3 eV.", "notes": ["its edges are moved with the potential at its middle, so once carriers enter a band that lies on one side, the barriers can be off by about 0.3 eV"], "caution": "Some of these results are doubtful; see the notes after them.", "definitions": "The electron barrier is the sheet's conduction edge less the Fermi level, and the hole barrier the Fermi level less its valence edge. The spacing is between the two facing planes of atoms. The work of separation parts the two without letting either relax.", "free_sheet": {"structure": "Janus 2H", "lattice_A": [3.233, 3.233], "ionisation_energy_eV": 5.216, "electron_affinity_eV": 3.286}, "values": {"electron_barrier_eV": 0.769, "hole_barrier_eV": 1.161, "work_function_of_slab_underside_eV": 4.929, "vacuum_level_change_on_adding_sheet_eV": -0.219, "rigid_work_of_separation_J_per_m2": 1.356, "spacing_between_outer_planes_A": 2.54}, "cells": [{"contact_thickness": "4 planes", "contact_strains": [0.0175, 0.0175], "area_A2": 27.16, "weight": 0.5, "values": {"electron_barrier_eV": 0.776, "hole_barrier_eV": 1.154, "work_function_of_slab_underside_eV": 4.966, "vacuum_level_change_on_adding_sheet_eV": -0.248, "rigid_work_of_separation_J_per_m2": 1.384, "spacing_between_outer_planes_A": 2.54}, "largest_force_eV_per_A": 0.024, "structure_from_learned_potential": {"cell_A": [[0.0, 5.6, 0.0], [-4.849, -2.8, 0.0], [0.0, 0.0, 26.252]], "symbols": ["W", "S", "Se", "W", "S", "Se", "W", "S", "Se", "Re", "Re", "Re", "Re", "Re", "Re", "Re", "Re", "Re", "Re", "Re", "Re", "Re", "Re", "Re", "Re"], "positions_A": [[-4.041, 4.2, 17.737], [-4.02, 6.079, 19.252], [-4.104, 6.027, 16.007], [-0.807, 4.2, 17.734], [-0.828, 6.078, 19.252], [-0.743, 6.031, 16.006], [-2.424, 6.998, 17.672], [-2.423, 8.842, 19.251], [-2.426, 8.941, 16.007], [0.078, 2.841, 13.476], [-2.427, 1.398, 13.388], [-0.077, 0.048, 13.479], [-2.43, -1.492, 13.479], [-4.041, -1.4, 11.37], [-1.616, 0.0, 11.37], [-4.041, 1.4, 11.37], [-1.616, 2.8, 11.37], [0.0, 2.8, 9.068], [-2.425, 1.4, 9.068], [0.0, 0.0, 9.068], [-2.425, -1.4, 9.068], [-4.041, -1.4, 7.0], [-1.616, 0.0, 7.0], [-4.041, 1.4, 7.0], [-1.616, 2.8, 7.0]]}, "structure_after_dft": {"cell_A": [[0.0, 5.6, 0.0], [-4.849, -2.8, 0.0], [0.0, 0.0, 26.252]], "symbols": ["W", "S", "Se", "W", "S", "Se", "W", "S", "Se", "Re", "Re", "Re", "Re", "Re", "Re", "Re", "Re", "Re", "Re", "Re", "Re", "Re", "Re", "Re", "Re"], "positions_A": [[-4.042, 4.199, 17.735], [-4.016, 6.085, 19.221], [-4.109, 6.019, 15.984], [-0.809, 4.199, 17.721], [-0.839, 6.078, 19.221], [-0.735, 6.031, 15.984], [-2.426, 6.999, 17.634], [-2.422, 8.834, 19.221], [-2.432, 8.947, 15.984], [0.063, 2.839, 13.462], [-2.424, 1.4, 13.386], [-0.065, 0.036, 13.462], [-2.423, -1.474, 13.462], [-4.041, -1.4, 11.382], [-1.616, 0.0, 11.382], [-4.041, 1.4, 11.382], [-1.616, 2.8, 11.382], [0.0, 2.8, 9.066], [-2.425, 1.4, 9.066], [0.0, 0.0, 9.066], [-2.425, -1.4, 9.066], [-4.041, -1.4, 7.014], [-1.616, 0.0, 7.014], [-4.041, 1.4, 7.014], [-1.616, 2.8, 7.014]]}}, {"contact_thickness": "5 planes", "contact_strains": [0.0175, 0.0175], "area_A2": 27.16, "weight": 0.5, "values": {"electron_barrier_eV": 0.762, "hole_barrier_eV": 1.168, "work_function_of_slab_underside_eV": 4.892, "vacuum_level_change_on_adding_sheet_eV": -0.19, "rigid_work_of_separation_J_per_m2": 1.328, "spacing_between_outer_planes_A": 2.54}, "largest_force_eV_per_A": 0.013, "structure_from_learned_potential": {"cell_A": [[0.0, 5.6, 0.0], [-4.849, -2.8, 0.0], [0.0, 0.0, 28.467]], "symbols": ["W", "S", "Se", "W", "S", "Se", "W", "S", "Se", "Re", "Re", "Re", "Re", "Re", "Re", "Re", "Re", "Re", "Re", "Re", "Re", "Re", "Re", "Re", "Re", "Re", "Re", "Re", "Re"], "positions_A": [[-3.232, 0.001, 19.949], [-3.254, 1.879, 21.467], [-3.168, 1.832, 18.22], [0.0, -0.0, 19.886], [0.001, 1.843, 21.465], [-0.002, 1.943, 18.222], [-1.617, 2.801, 19.951], [-1.596, 4.68, 21.466], [-1.68, 4.628, 18.222], [-0.006, 2.706, 15.695], [-2.504, 1.449, 15.694], [-0.003, -0.002, 15.601], [-2.345, -1.357, 15.692], [-4.041, -1.4, 13.575], [-1.616, 0.0, 13.575], [-4.041, 1.4, 13.575], [-1.616, 2.8, 13.575], [0.0, 2.8, 11.331], [-2.425, 1.4, 11.331], [0.0, 0.0, 11.331], [-2.425, -1.4, 11.331], [-4.041, -1.4, 9.079], [-1.616, 0.0, 9.079], [-4.041, 1.4, 9.079], [-1.616, 2.8, 9.079], [0.0, 2.8, 7.0], [-2.425, 1.4, 7.0], [0.0, 0.0, 7.0], [-2.425, -1.4, 7.0]]}, "structure_after_dft": {"cell_A": [[0.0, 5.6, 0.0], [-4.849, -2.8, 0.0], [0.0, 0.0, 28.467]], "symbols": ["W", "S", "Se", "W", "S", "Se", "W", "S", "Se", "Re", "Re", "Re", "Re", "Re", "Re", "Re", "Re", "Re", "Re", "Re", "Re", "Re", "Re", "Re", "Re", "Re", "Re", "Re", "Re"], "positions_A": [[-3.234, -0.001, 19.937], [-3.264, 1.88, 21.435], [-3.16, 1.829, 18.198], [-0.001, -0.001, 19.846], [0.002, 1.833, 21.434], [-0.006, 1.948, 18.198], [-1.617, 2.799, 19.946], [-1.59, 4.684, 21.435], [-1.686, 4.62, 18.198], [0.002, 2.709, 15.684], [-2.505, 1.443, 15.684], [0.0, 0.0, 15.581], [-2.347, -1.352, 15.684], [-4.041, -1.4, 13.569], [-1.616, 0.0, 13.569], [-4.041, 1.4, 13.569], [-1.616, 2.8, 13.569], [0.0, 2.8, 11.335], [-2.425, 1.4, 11.335], [0.0, 0.0, 11.335], [-2.425, -1.4, 11.335], [-4.041, -1.4, 9.108], [-1.616, 0.0, 9.108], [-4.041, 1.4, 9.108], [-1.616, 2.8, 9.108], [0.0, 2.8, 7.023], [-2.425, 1.4, 7.023], [0.0, 0.0, 7.023], [-2.425, -1.4, 7.023]]}}], "notes_on_the_results": {"notes": ["the sheet is polar, so its ionisation energy and affinity are those of the side that faces the contact; on the free sheet's far side the vacuum level differs from that side's by +0.71 eV, in r²SCAN", "the sheet is chemically bound, by over 1 J/m², so mixed states may lie in its gap, and the barriers only say where the free sheet's edges would lie"]}, "run_times": ["starting structure from the learned potential PET-MAD, 2 runs (25 to 29 atoms): 20 to 28 s each on 16 vCPUs (AMD EPYC, Intel Xeon).", "r²SCAN+rVV10 relaxation in our DFT code, 2 runs (25 to 29 atoms): 52 to 126 s each on 16 vCPUs (AMD EPYC, Intel Xeon).", "r²SCAN+rVV10 single point in our DFT code, 2 runs (25 to 29 atoms): 68 to 80 s each on 16 vCPUs (AMD EPYC).", "r²SCAN+rVV10 single points on the whole and its two parts in our DFT code, 2 runs (25 to 29 atoms): 48 to 106 s each on 16 vCPUs (AMD EPYC, Intel Xeon)."]}